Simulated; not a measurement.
{"formula": "Mg4Ta2O9", "space_group": "P-3c1", "property": "elastic stiffness", "method": {"name": "r²SCAN, from the stresses under strains of about 1% with the atoms relaxed, at 0 K", "program": "dft", "known_error": "In our tests of r²SCAN on semiconductors and insulators without moments, the bulk modulus was typically 6% from the measured one (167 crystals), and the shear modulus 4%, mostly too high (57)."}, "notes": ["The constants are the independent ones, in Voigt's notation, with x along a and y in the plane of a and b.", "The first three moduli are a polycrystal's, as Hill's means of Reuss's and Voigt's bounds, and they give the sound speeds and the Debye temperature. The hydrostatic bulk modulus is a single crystal's, in the limit of zero pressure. The minimum conductivity is Cahill's estimate of what vibrations alone would carry in the same solid fully disordered, at high temperature, and isn't the crystal's.", "An elastically stable crystal can still have unstable vibrations.", "The values leave out spin–orbit coupling.", "The remaining notes are on the crystal's structure and ground state.", "In a wide-gap oxide of Ti, V, Nb, Ta, Mo or W, the gap in r²SCAN is typically 0 to 15% below the measured edge of absorption, by our tests."], "structure": {"cell": {"a": 5.155, "c": 14.029}, "sites": [["Mg", "4d", "1/3", "2/3", 0.0162], ["Mg", "4d", "1/3", "2/3", 0.3094], ["Ta", "4c", 0, 0, 0.1427], ["O", "6f", 0.2885, 0, 0.25], ["O", "12g", 0.0287, 0.3467, 0.9153]], "relaxed_in": "r²SCAN", "starting_structure": "a measured one from the Crystallography Open Database"}, "values": {"bulk_modulus_GPa": 163, "shear_modulus_GPa": 85.9, "young_modulus_GPa": 219, "poisson_ratio": 0.28, "elastically_stable": true, "elastic_constants_GPa": {"C11": 297, "C12": 121, "C13": 85.7, "C33": 291, "C44": 76.8, "C14": 14.3}, "density_g_per_cm3": 6.2, "hydrostatic_bulk_modulus_GPa": 163, "bulk_modulus_bounds_GPa": [163, 163], "shear_modulus_bounds_GPa": [84.0, 87.8], "universal_anisotropy_index": 0.23, "bulk_over_shear_modulus": 1.9, "young_moduli_along_x_y_z_GPa": [233, 233, 256], "linear_compressibilities_along_x_y_z_per_TPa": [1.92, 1.92, 2.31], "longitudinal_sound_speed_km_per_s": 6.69, "transverse_sound_speed_km_per_s": 3.72, "mean_sound_speed_km_per_s": 4.14, "debye_temperature_K": 559, "minimum_lattice_thermal_conductivity_W_per_m_K": 1.6}, "ground_state": {"method": "r²SCAN", "program": "dft", "energy_above_hull_meV_per_atom": 0, "magnetic_order": "none"}, "run_times": {"this_property": ["r²SCAN relaxation in a fixed cell for the elastic constants, 4 runs (30 atoms, 72 k-points): from 31 s to 86 s (both of those: 6 steps) on 16 vCPUs (AMD EPYC), summing to 4.6 min."]}}